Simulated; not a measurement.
{"formula": "Mg2TcO4", "space_group": "Imm2", "property": "Bader charges", "method": {"name": "r²SCAN, with Bader's analysis of the density", "program": "our DFT code", "known_error": "In our tests on over 100 crystals, our DFT code's and VASP's mean charges of an element differed by 0.01 e in the median, and by about 0.3 e at most, in perchlorates, where our DFT code's match a calculation with all the electrons."}, "notes": ["Sites are numbered by element in the order of the structure's list, and are given only where an element's atoms differ by 0.05 e or more.", "A Bader charge is not an oxidation state: in a salt it's usually smaller, and in an alloy it also counts how the atoms share the space.", "Our own script averages the atoms' charges, and gives any maximum of the density on a bond between two like atoms of a non-metal or metalloid to those atoms.", "The remaining notes are on the crystal's structure and ground state.", "r²SCAN can choose the wrong magnetic order, or give one to a crystal that really has none."], "caution": "The crystal's structure or ground state is in some doubt; see the notes after the results.", "structure": {"cell": {"a": 5.771, "b": 6.042, "c": 8.735}, "sites": [["Mg", "2a", 0, 0, 0], ["Mg", "2b", 0, 0.5, 0.2304], ["Mg", "4d", 0, 0.2446, 0.6015], ["Tc", "4c", 0.2741, 0, 0.3567], ["O", "4c", 0.244, 0, 0.5845], ["O", "4c", 0.2707, 0, 0.1286], ["O", "4d", 0, 0.223, 0.3617], ["O", "4d", 0, 0.2449, 0.8476]], "relaxed_in": "r²SCAN", "starting_structure": "a calculated one from the Materials Project"}, "values": {"mean_charges_e": {"Mg": 1.75, "Tc": 2.01, "O": -1.38}, "charges_of_unlike_sites_e": {"O1": -1.45, "O2": -1.45, "O3": -1.34, "O4": -1.27}, "mean_basin_volumes_Å3": {"Mg": 4.9, "Tc": 10.4, "O": 14.0}}, "ground_state": {"method": "r²SCAN", "program": "our DFT code", "energy_above_hull_meV_per_atom": 0, "magnetic_order": "antiferromagnetic"}, "notes_on_the_results": {"notes": ["The remaining notes are on the crystal's structure and ground state.", "The crystal's relaxation began in space group Imma with 14 atoms in the primitive cell, and didn't keep that symmetry.", "Without a U, the gap in r²SCAN of a compound with moments on an open d shell can be several times too narrow."]}, "run_times": {"this_property": ["Our DFT code, r²SCAN single point with Bader charges (28 atoms, 180 k-points, spin-polarised): 2.1 min on 16 vCPUs (Intel Xeon)."]}}